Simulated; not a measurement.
{"material": "amorphous Al₇₄Hf₁₆Lu₁₀ oxide", "family": "amorphous high-κ oxides", "design": {"base": "Al", "second": "Hf", "second_percent": 16, "third": "Lu", "third_percent": 10, "fourth": null, "fourth_percent": 0, "nitrogen": 0}, "nominal_atomic_percent": {"Al": 28.68, "Hf": 6.2, "Lu": 3.88, "O": 61.24}, "method": "One cell of this glass, which learned potentials quenched from the melt and DFT then relaxed. One cell's values scatter about the glass's. Springs kept the hot anions from pairing. So fast a quench leaves more disorder than a real glass has, and the composition may really crystallise or unmix. VASP then calculated the cells in r²SCAN+rVV10 at one k-point, without spin. A cell counts as relaxed if no force is over 0.15 eV/Å. A learned potential proposes how the ions follow a strain or a field, and directions in which it slides are pinned. That can leave one cell's modulus a fifth too high. The moduli are Voigt's averages, an upper bound. Neighbours are counted within 1.32 times the cation's usual distance to its three nearest anions, and their means are over the cations. The mean bond length averages each kind of bond's median. The formation energy is from the elements' crystals and molecules, whose runs had their own cutoff and k-meshes, with no correction. The electrons' responses are plain r²SCAN's. The spectrum is of independent electrons on a finer mesh, with the empty bands raised by HSE06's shift. Tauc's line is fitted where α is 30,000 to 200,000 per cm, and no gap is given where it ends well below the cells' lowest transitions. The index is at 633 nm, from ε∞ in a finite field, with that spectrum's dispersion.", "check_against_measurements": {"summary": "Against measurements on dense films and bulk glasses of oxides and oxynitrides, this method's mean error, and its root-mean-square error in a change, were: density 1% low and 5% (45 cases); Young's modulus 18% low and 21% (29 cases); index 1% high and 3% (34 cases); dielectric constant κ 3% low and 37% (76 cases); Tauc gap 13% low and 23% (31 cases, and 1 with no value). Over amorphous materials of all sorts, they were 1% high and 2% for 50 bond lengths, and 1% high and 13% for 53 coordination numbers. No formation energy or thermal conductivity was compared.", "properties": {"density": {"bar": "met", "least_change_taken_as_resolved": "12%"}, "Young's modulus": {"bar": "missed, with an error in a change of 21% (23% among films), against a bar of 11% and 64% for predicting no change", "least_change_taken_as_resolved": "26%"}, "refractive index": {"bar": "missed, with an error in a change of 4.1% among films, against a bar of 3.5% and 19% for predicting no change", "least_change_taken_as_resolved": "7%"}, "dielectric constant κ": {"bar": "missed, with an error in a change of 37% (45% among films), against a bar of 15% and 90% for predicting no change", "least_change_taken_as_resolved": "57%"}, "Tauc gap": {"bar": "missed, with an error in a change of 23%, against a bar of 9% and 39% for predicting no change", "least_change_taken_as_resolved": "26%"}, "mean bond length": {"bar": "missed, with an error in a change of 2.7% among films, against a bar of 2% and 22% for predicting no change", "least_change_taken_as_resolved": "4%"}, "mean coordination number": {"bar": "missed, with an error in a change of 13% (15% among films), against a bar of 10% and 69% for predicting no change", "least_change_taken_as_resolved": "17%"}}}, "atoms_in_the_cell": {"Al": 28, "Hf": 6, "Lu": 4, "O": 60}, "density_g_per_cm3": 5.271, "youngs_modulus_gpa": 137.018, "mean_coordination": 5.0, "mean_bond_length_angstrom": 1.925, "formation_energy_ev_per_atom": -3.369, "static_dielectric_constant": 14.756, "refractive_index": 1.804, "tauc_gap_ev": 5.916, "bulk_modulus_gpa": 106.329, "shear_modulus_gpa": 53.305, "electronic_dielectric_constant": 3.193, "hse06_gap_between_levels_at_gamma_ev": 5.632, "failures": [], "structure_from_the_learned_potential": {"cubic_cell_side_angstrom": 10.31, "positions_angstrom": {"Al": [[10.155, 2.704, 1.702], [8.776, 3.926, 8.366], [9.199, 5.349, 1.266], [7.535, 2.611, 0.873], [10.21, 6.195, 6.242], [3.634, 1.647, 8.112], [0.625, 8.673, 5.504], [1.227, 3.428, 6.551], [7.647, 4.574, 3.957], [6.372, 9.859, 0.257], [4.979, 1.266, 5.44], [5.986, 6.872, 5.318], [5.929, 4.223, 6.635], [8.377, 7.812, 1.276], [5.907, 5.476, 1.238], [3.709, 6.284, 3.429], [4.012, 5.088, 9.004], [1.705, 0.549, 10.278], [1.588, 1.333, 4.096], [9.226, 0.132, 2.859], [6.697, 9.394, 3.602], [8.938, 6.544, 8.756], [4.379, 0.338, 2.815], [3.94, 8.049, 1.18], [4.7, 2.474, 0.171], [7.491, 1.706, 4.847], [9.626, 9.516, 9.688], [8.788, 7.406, 4.047]], "Hf": [[3.886, 8.897, 5.979], [6.952, 1.561, 8.414], [1.187, 8.403, 2.217], [5.538, 7.66, 8.62], [1.816, 7.7, 8.705], [4.671, 3.216, 3.426]], "Lu": [[0.285, 0.946, 7.391], [1.411, 3.899, 9.681], [1.08, 4.871, 3.405], [7.883, 9.134, 6.962]], "O": [[5.121, 6.108, 9.949], [2.375, 7.895, 0.343], [2.177, 9.434, 5.273], [9.245, 5.445, 7.438], [4.289, 1.939, 1.862], [9.152, 5.131, 9.774], [0.0, 3.146, 7.859], [2.456, 2.903, 7.737], [8.978, 5.699, 3.509], [3.218, 9.352, 2.246], [0.908, 2.684, 3.131], [7.304, 3.453, 7.446], [7.491, 7.395, 8.457], [10.039, 7.881, 9.021], [6.367, 1.316, 0.209], [8.541, 3.765, 1.817], [3.611, 8.189, 7.882], [5.107, 8.641, 0.043], [4.935, 3.102, 5.638], [5.924, 9.841, 2.097], [5.127, 2.438, 8.581], [8.557, 8.752, 2.726], [6.951, 7.719, 4.126], [0.878, 4.862, 5.591], [3.245, 4.591, 3.644], [2.309, 5.75, 8.785], [4.962, 5.398, 7.538], [3.336, 1.069, 9.789], [8.283, 2.654, 9.56], [8.839, 0.259, 8.455], [6.345, 9.825, 8.615], [6.075, 4.642, 3.027], [0.624, 0.009, 3.307], [4.037, 0.544, 6.783], [8.932, 7.391, 5.814], [6.788, 1.0, 6.348], [1.252, 9.98, 8.757], [8.82, 1.398, 1.745], [5.898, 8.117, 6.566], [9.809, 9.827, 6.145], [5.991, 1.723, 3.895], [3.421, 1.394, 4.098], [8.324, 3.149, 4.651], [0.439, 9.762, 0.776], [5.116, 9.829, 4.528], [8.059, 9.153, 0.242], [4.261, 7.066, 4.89], [1.099, 7.421, 6.722], [2.163, 6.739, 2.811], [7.506, 6.317, 1.206], [0.532, 4.481, 1.332], [0.261, 7.797, 4.012], [3.501, 3.828, 10.141], [1.096, 1.929, 5.666], [4.731, 6.701, 2.068], [9.981, 7.081, 1.349], [8.031, 0.177, 4.198], [6.03, 3.713, 0.701], [6.719, 5.303, 5.428], [0.85, 2.049, 0.31]]}}, "structure_relaxed_by_dft": {"cubic_cell_side_angstrom": 10.317, "positions_angstrom": {"Al": [[10.159, 2.702, 1.657], [8.755, 3.945, 8.341], [9.232, 5.334, 1.204], [7.533, 2.554, 0.925], [10.188, 6.198, 6.186], [3.65, 1.676, 8.089], [0.64, 8.687, 5.541], [1.225, 3.44, 6.545], [7.675, 4.642, 4.091], [6.351, 9.822, 0.217], [4.739, 1.417, 5.308], [6.009, 6.91, 5.302], [5.897, 4.256, 6.655], [8.409, 7.803, 1.29], [5.947, 5.518, 1.325], [3.74, 6.261, 3.437], [4.029, 5.043, 9.061], [1.715, 0.528, 10.263], [1.556, 1.36, 4.072], [9.237, 0.137, 2.862], [6.653, 9.437, 3.599], [8.962, 6.561, 8.713], [4.309, 0.272, 2.797], [3.921, 8.033, 1.172], [4.635, 2.362, 0.154], [7.476, 1.713, 4.902], [9.618, 9.52, 9.727], [8.812, 7.449, 4.07]], "Hf": [[3.936, 8.935, 6.001], [6.961, 1.562, 8.424], [1.166, 8.375, 2.232], [5.535, 7.547, 8.605], [1.828, 7.718, 8.697], [4.813, 3.253, 3.107]], "Lu": [[0.301, 0.958, 7.411], [1.385, 3.93, 9.655], [1.113, 4.861, 3.393], [7.895, 9.181, 6.996]], "O": [[5.22, 5.977, 9.997], [2.364, 7.867, 0.335], [2.201, 9.422, 5.333], [9.215, 5.451, 7.386], [4.208, 1.786, 1.799], [9.227, 5.147, 9.725], [10.294, 3.162, 7.846], [2.443, 2.907, 7.739], [9.021, 5.716, 3.624], [3.176, 9.312, 2.236], [0.875, 2.679, 3.102], [7.274, 3.47, 7.446], [7.491, 7.39, 8.488], [10.041, 7.899, 9.038], [6.361, 1.295, 0.22], [8.565, 3.765, 1.759], [3.626, 8.208, 7.887], [5.117, 8.548, 0.02], [4.905, 3.159, 5.682], [5.882, 9.816, 2.074], [5.127, 2.47, 8.63], [8.66, 8.746, 2.729], [6.965, 7.77, 4.11], [0.906, 4.874, 5.592], [3.327, 4.538, 3.514], [2.359, 5.761, 8.814], [4.97, 5.458, 7.596], [3.344, 1.039, 9.743], [8.196, 2.736, 9.59], [8.873, 0.296, 8.531], [6.341, 9.847, 8.639], [6.16, 4.813, 3.115], [0.626, 0.003, 3.322], [4.064, 0.602, 6.749], [8.921, 7.453, 5.838], [7.002, 0.949, 6.427], [1.294, 9.955, 8.743], [8.834, 1.384, 1.72], [5.915, 8.127, 6.573], [9.828, 9.864, 6.141], [5.968, 1.82, 3.921], [3.375, 1.412, 4.051], [8.314, 3.156, 4.666], [0.457, 9.758, 0.774], [5.089, 9.897, 4.496], [8.054, 9.141, 0.265], [4.285, 7.089, 4.882], [1.066, 7.403, 6.749], [2.188, 6.735, 2.829], [7.562, 6.295, 1.2], [0.546, 4.472, 1.313], [0.292, 7.79, 4.059], [3.484, 3.777, 10.17], [1.108, 1.948, 5.654], [4.736, 6.718, 2.066], [10.009, 7.048, 1.362], [7.981, 0.221, 4.126], [5.859, 3.596, 1.07], [6.749, 5.362, 5.522], [0.849, 2.033, 0.265]]}}, "run_times": ["melt and quench on the learned potential PET-MAD-S 1.6 (with VASP's single points, to correct its pressure), 6 runs (98 to 103 atoms): 9,062 to 15,323 s each on 4 vCPUs (AMD EPYC).", "r²SCAN+rVV10 relaxation in VASP, 6 runs (98 to 103 atoms): 508 to 4,377 s each on 16 vCPUs (AMD EPYC, Intel Xeon).", "r²SCAN response to a field in VASP, 4 runs (98 to 101 atoms): 817 to 2,065 s each on 16 vCPUs (AMD EPYC, Intel Xeon).", "r²SCAN+rVV10 force constants in VASP, 4 runs (98 to 101 atoms): 532 to 788 s each on 16 vCPUs (AMD EPYC, Intel Xeon).", "r²SCAN+rVV10 elastic constants in VASP, 6 runs (98 to 103 atoms): 774 to 1,332 s each on 16 vCPUs (AMD EPYC, Intel Xeon).", "HSE06 levels in VASP, 4 runs (98 to 101 atoms): 236 to 289 s each on 16 vCPUs (AMD EPYC).", "r²SCAN optical spectrum in VASP, 4 runs (98 to 101 atoms): 398 to 541 s each on 16 vCPUs (AMD EPYC, Intel Xeon)."]}